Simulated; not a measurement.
{"formula": "MgCu2P2", "space_group": "P-3m1", "property": "orbital make-up of the electronic states", "method": {"name": "r²SCAN, with Löwdin's projections of the states", "program": "our DFT code", "known_error": "In our tests on 61 crystals, our DFT code and VASP agreed within 0.05 eV on a centre and 1 point on a share nine times in ten, but another choice of orbitals often changes a share by 10 to 60% of itself, and typically moves a centre by 0.1 eV, or by 0.3 for an early metal's d and 0.7 for a metal's p."}, "notes": ["Our DFT code projects the states on free atoms' orbitals, made orthogonal by Löwdin's method, and our own script averages over energy, so counts and shares are approximate.", "A shell's centre is the mean energy of the middle 80% of its filled states, over all its element's atoms, and its marks are the means around their 10% and 90% points. Its count includes its share of the bonds, so a formally empty shell has one too.", "Energies are from the Fermi level, and states are counted down to −12 eV, or −17 for P 3p. A shell may have gaps between its marks, so its centre is a mean and needn't be a level. Weight in a distant band can pull a mark far out, and the centre too.", "Densities of states are of both spins, and are converged to about 5%, except beside narrow peaks and in dips. Those at the Fermi level are averaged over about 0.1 eV, so beside a steep edge they take in its tail.", "The rest of the states lies in shells that aren't named, such as most elements' outer s, or in no orbital, as between the atoms. Most metals' empty p shells aren't projected on, so their neighbours' counts and shares take in part of that weight."], "structure": {"cell": {"a": 3.727, "c": 6.5}, "sites": [["Mg", "1a", 0, 0, 0], ["Cu", "2d", "1/3", "2/3", 0.3852], ["P", "2d", "1/3", "2/3", 0.7448]], "relaxed_in": "r²SCAN", "starting_structure": "a calculated one from the Alexandria database"}, "values": {"filled_shells": {"Cu 3d": {"electrons_per_atom": 9.7, "centre_eV": -3.34, "lower_mark_eV": -4.8, "upper_mark_eV": -1.7}, "P 3p": {"electrons_per_atom": 4.4, "centre_eV": -3.35, "lower_mark_eV": -5.8, "upper_mark_eV": -0.5}}, "states_at_the_fermi_level_per_eV_per_atom": 0.46, "mean_states_per_eV_per_atom_in_ranges_from_the_fermi_level": {"−1.5 to 0 eV": 0.56, "−0.3 to 0 eV": 0.49, "0 to 0.3 eV": 0.45, "0 to 1.5 eV": 0.26}, "shares_at_the_fermi_level_percent": {"P 3p": 63, "Cu 3d": 27, "the rest": 10}, "states_at_the_fermi_level_per_eV_per_atom_of_its_element": {"Cu 3d": 0.31, "P 3p": 0.73}}, "ground_state": {"method": "r²SCAN", "program": "our DFT code", "energy_above_hull_meV_per_atom": 95, "magnetic_order": "none"}, "notes_on_the_results": {"notes": ["Within 1.5 eV of the Fermi level the density of states, per eV and atom and averaged over about 0.1 eV, is highest (0.73) at −0.50 eV. Within 1.5 eV of the Fermi level it is lowest (0.044) at the upper end of that range."]}, "run_times": {"this_property": ["Our DFT code, r²SCAN single point with density of states (5 atoms, 726 k-points, 4,000-point k-mesh for the density of states): 41 s on 4 vCPUs (Intel Xeon)."]}}